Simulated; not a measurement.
{"formula": "MnPt4Zn5", "space_group": "Pmma", "property": "Bader charges", "method": {"name": "r²SCAN, with Bader's analysis of the density", "program": "our DFT code", "known_error": "In our tests on over 100 crystals, our DFT code's and VASP's mean charges of an element differed by 0.01 e in the median, and by about 0.3 e at most, in perchlorates, where our DFT code's match a calculation with all the electrons."}, "notes": ["Sites are numbered by element in the order of the structure's list, and are given only where an element's atoms differ by 0.05 e or more.", "A Bader charge is not an oxidation state: in a salt it's usually smaller, and in an alloy it also counts how the atoms share the space.", "Our own script averages the atoms' charges, and gives any maximum of the density on a bond between two like atoms of a non-metal or metalloid to those atoms.", "Electrons between the atoms, as in an electride, count as an atom's unless the density has a maximum there.", "The values leave out spin–orbit coupling.", "The remaining notes are on the crystal's structure and ground state.", "r²SCAN can give a metal moments that are too large, or that the real one lacks, and can choose the wrong order."], "caution": "The crystal's structure or ground state is in some doubt; see the notes after the results.", "values": {"mean_charges_e": {"Mn": 0.58, "Pt": -0.75, "Zn": 0.49}, "charges_of_unlike_sites_e": {"Pt1": -0.82, "Pt2": -0.68, "Zn1": 0.67, "Zn2": 0.23, "Zn3": 0.66}, "mean_basin_volumes_Å3": {"Mn": 12.3, "Pt": 18.7, "Zn": 11.0}}, "structure": {"cell": {"a": 4.453, "b": 14.059, "c": 4.539}, "sites": [["Mn", "2e", 0.25, 0, 0.2069], ["Pt", "4k", 0.25, 0.1944, 0.2113], ["Pt", "4k", 0.25, 0.3986, 0.2162], ["Zn", "2f", 0.25, 0.5, 0.7151], ["Zn", "4k", 0.25, 0.1005, 0.706], ["Zn", "4k", 0.25, 0.2982, 0.7127]], "relaxed_in": "r²SCAN", "starting_structure": "a calculated one from the Alexandria database"}, "ground_state": {"method": "r²SCAN", "program": "our DFT code", "energy_above_hull_meV_per_atom": 92, "magnetic_order": "antiferromagnetic"}, "notes_on_the_results": {"notes": ["The remaining notes are on the crystal's structure and ground state.", "The crystal's relaxation began in space group P4/mmm with 10 atoms in the primitive cell, and didn't keep that symmetry.", "Against the structure on which the magnetic orders were first compared, the lowest one's relaxation strains the crystal by up to 1.3% and shifts atoms by up to 0.20 Å."]}, "run_times": {"this_property": ["Our DFT code, r²SCAN single point with Bader charges (40 atoms, 200 k-points, spin-polarised): 2.9 min on 16 vCPUs (AMD EPYC)."]}}